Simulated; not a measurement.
{"formula": "Na2NiCrF7", "space_group": "Imma", "property": "band gap and magnetic moments under pressure", "method": {"name": "r²SCAN+U (U = 2.4 eV on Ni and 1 eV on Cr), from cells of slightly less and more volume with the shape and atoms relaxed, at 0 K", "program": "dft", "known_error": "In our tests of r²SCAN on nine mostly stiff crystals without moments, the gap's dE/d ln V was on average 1.0 eV from the measured one and its dE/dP 7 meV per GPa, though a soft crystal's error per GPa can be many times that, and those tests say nothing of a magnet's slopes."}, "notes": ["The remaining notes are on the crystal's structure and ground state.", "In our tests on five chlorides and bromides, the gap in r²SCAN with a U was up to 1.5 eV too narrow. We have tested no fluoride, whose gap may be several eV too narrow.", "r²SCAN+U can choose the wrong magnetic order, or give one to a crystal that really has none."], "caution": "The crystal's structure or ground state is in some doubt; see the notes after the results.", "structure": {"cell": {"a": 7.161, "b": 10.209, "c": 7.404}, "sites": [["Na", "4a", 0, 0, 0], ["Na", "4c", 0.25, 0.25, 0.25], ["Ni", "4d", 0.25, 0.25, 0.75], ["Cr", "4b", 0, 0, 0.5], ["F", "4e", 0, 0.25, 0.8576], ["F", "8h", 0, 0.0899, 0.2708], ["F", "16j", 0.1989, 0.1156, 0.5615]], "relaxed_in": "r²SCAN+U (U = 2.4 eV on Ni and 1 eV on Cr)", "starting_structure": "a measured one from the Crystallography Open Database"}, "values": {"gap_slope_with_pressure_meV_per_GPa": 22.2, "gap_slope_with_log_volume_eV": -1.49, "least_direct_gap_slope_with_log_volume_eV": -1.78, "log_moment_slope_with_log_volume": 0.02, "hydrostatic_bulk_modulus_GPa": 67.3}, "ground_state": {"method": "r²SCAN+U", "program": "dft", "energy_above_hull_meV_per_atom": 2, "band_gap_eV": 4.01, "magnetic_order": "ferrimagnetic", "kind_of_order_is_decided_in_this_method": false}, "notes_on_the_results": {"notes": ["With 2% less and more volume (steps of 0.02 in ln V), and the shape and atoms relaxed, in the same magnetic order, the pressure changes by +1.41 and −1.28 GPa, which is a bulk modulus of 67.3 GPa. Each 1% of volume changes a by 0.30%, b by 0.29% and c by 0.41%.", "The r²SCAN+U gap changes by +30 meV when squeezed and by −30 meV when stretched, so dE/d ln V is −1.49 eV and dE/dP is 22.2 meV per GPa.", "The least direct gap changes by +35 meV when squeezed and by −36 meV when stretched, so its dE/d ln V is −1.78 eV and its dE/dP is 26.4 meV per GPa.", "The integral of the spin density's size, which is 0.46 μB per atom, changes by −0.05% when squeezed and by +0.05% when stretched, so d ln m/d ln V is 0.02. The net moment doesn't change.", "The remaining notes are on the crystal's structure and ground state.", "The magnetic order is undecided, since the lowest states are too close to rank with confidence."]}, "run_times": {"this_property": ["r²SCAN+U relaxation in a fixed cell, 6 runs (22 atoms, 144 k-points, spin-polarised): from 18 s (1 step) to 32 s (4 steps) on 16 vCPUs (AMD EPYC), summing to 2.5 min.", "r²SCAN+U single point with band energies, 3 runs (22 atoms, 144 k-points, spin-polarised): from 12 s (bands at 19 k-points) to 17 s (bands at 18 k-points) on 16 vCPUs (AMD EPYC), summing to 45 s.", "Together these used 51 vCPU-minutes."]}}